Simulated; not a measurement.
{"formula": "C11H14BCoF4", "space_group": "Cc", "property": "electric field gradients and quadrupole couplings", "method": {"name": "r²SCAN+rVV10", "program": "dft", "known_error": "In our tests on 74 crystals, 83 quadrupole couplings of various elements lay typically 10% from the measured ones, and within 25% four times in five, though small ones can be far off."}, "notes": ["The gradients are for atoms at rest. Vzz is the tensor's principal value of largest size. A coupling is the size of eQVzz/h, for the isotope's tabulated quadrupole moment Q (Stone, IAEA, INDC(NDS)-0833, 2021). A site's number counts its element's sites in the structure's order.", "Our tests had no ²H. Where water or a CH₃, NH₃ or NH₄ group turns, a measured coupling is an average, and can be far smaller.", "The remaining notes are on the crystal's structure and ground state.", "In a crystal of molecules, the gap in r²SCAN+rVV10 was typically 35 to 45% narrower than by G₀W₀ in our tests."], "caution": "Some of these results are doubtful; see the notes after them.", "values": {"sites": {"Co": {"Vzz_1e21_V_per_m2": 13.4, "asymmetry": 0.55, "isotope": "59Co", "quadrupole_coupling_size_MHz": 136, "highest_NQR_line_MHz": 28.2}, "B": {"Vzz_1e21_V_per_m2": -0.084, "asymmetry": 0.86, "Vzz_axis": "towards a neighbouring F", "isotope": "11B", "quadrupole_coupling_size_MHz": 0.083, "highest_NQR_line_MHz": 0.046}, "C1": {"Vzz_1e21_V_per_m2": 3.67, "asymmetry": 0.23}, "C2": {"Vzz_1e21_V_per_m2": 3.32, "asymmetry": 0.22}, "C3": {"Vzz_1e21_V_per_m2": 2.8, "asymmetry": 0.41}, "C4": {"Vzz_1e21_V_per_m2": 1.21, "asymmetry": 0.45}, "C5": {"Vzz_1e21_V_per_m2": 3.91, "asymmetry": 0.19}, "C6": {"Vzz_1e21_V_per_m2": 3.28, "asymmetry": 0.37}, "C7": {"Vzz_1e21_V_per_m2": 3.04, "asymmetry": 0.35}, "C8": {"Vzz_1e21_V_per_m2": 2.47, "asymmetry": 0.47}, "C9": {"Vzz_1e21_V_per_m2": 3.23, "asymmetry": 0.29}, "C10": {"Vzz_1e21_V_per_m2": 3.0, "asymmetry": 0.3}, "C11": {"Vzz_1e21_V_per_m2": 3.2, "asymmetry": 0.3}, "H1": {"Vzz_1e21_V_per_m2": 2.97, "asymmetry": 0.02, "isotope": "2H", "quadrupole_coupling_size_MHz": 0.205, "highest_NQR_line_MHz": 0.155}, "H2": {"Vzz_1e21_V_per_m2": 2.82, "asymmetry": 0.04, "isotope": "2H", "quadrupole_coupling_size_MHz": 0.195, "highest_NQR_line_MHz": 0.148}, "H3": {"Vzz_1e21_V_per_m2": 2.73, "asymmetry": 0.05, "isotope": "2H", "quadrupole_coupling_size_MHz": 0.189, "highest_NQR_line_MHz": 0.144}, "H4": {"Vzz_1e21_V_per_m2": 2.75, "asymmetry": 0.04, "isotope": "2H", "quadrupole_coupling_size_MHz": 0.19, "highest_NQR_line_MHz": 0.145}, "H5": {"Vzz_1e21_V_per_m2": 2.78, "asymmetry": 0.04, "isotope": "2H", "quadrupole_coupling_size_MHz": 0.192, "highest_NQR_line_MHz": 0.146}, "H6": {"Vzz_1e21_V_per_m2": 2.78, "asymmetry": 0.04, "isotope": "2H", "quadrupole_coupling_size_MHz": 0.192, "highest_NQR_line_MHz": 0.146}, "H7": {"Vzz_1e21_V_per_m2": 2.97, "asymmetry": 0.07, "isotope": "2H", "quadrupole_coupling_size_MHz": 0.206, "highest_NQR_line_MHz": 0.158}, "H8": {"Vzz_1e21_V_per_m2": 2.72, "asymmetry": 0.04, "isotope": "2H", "quadrupole_coupling_size_MHz": 0.188, "highest_NQR_line_MHz": 0.143}, "H9": {"Vzz_1e21_V_per_m2": 2.8, "asymmetry": 0.05, "isotope": "2H", "quadrupole_coupling_size_MHz": 0.194, "highest_NQR_line_MHz": 0.148}, "H10": {"Vzz_1e21_V_per_m2": 2.97, "asymmetry": 0.07, "isotope": "2H", "quadrupole_coupling_size_MHz": 0.205, "highest_NQR_line_MHz": 0.158}, "H11": {"Vzz_1e21_V_per_m2": 2.92, "asymmetry": 0.04, "isotope": "2H", "quadrupole_coupling_size_MHz": 0.202, "highest_NQR_line_MHz": 0.153}, "H12": {"Vzz_1e21_V_per_m2": 2.9, "asymmetry": 0.03, "isotope": "2H", "quadrupole_coupling_size_MHz": 0.2, "highest_NQR_line_MHz": 0.152}, "H13": {"Vzz_1e21_V_per_m2": 2.69, "asymmetry": 0.05, "isotope": "2H", "quadrupole_coupling_size_MHz": 0.186, "highest_NQR_line_MHz": 0.142}, "H14": {"Vzz_1e21_V_per_m2": 2.71, "asymmetry": 0.06, "isotope": "2H", "quadrupole_coupling_size_MHz": 0.187, "highest_NQR_line_MHz": 0.143}, "F1": {"Vzz_1e21_V_per_m2": 14.1, "asymmetry": 0.04}, "F2": {"Vzz_1e21_V_per_m2": 14.1, "asymmetry": 0.03}, "F3": {"Vzz_1e21_V_per_m2": 14.2, "asymmetry": 0.05}, "F4": {"Vzz_1e21_V_per_m2": 14.1, "asymmetry": 0.03}}}, "structure": {"cell": {"a": 7.644, "b": 11.263, "c": 13.224, "beta": 99.22}, "sites": [["Co", "4a", 0.0023, 0.2159, 0.0038], ["B", "4a", 0.168, 0.4796, 0.7372], ["C", "4a", 0.036, 0.0552, 0.071], ["C", "4a", 0.0712, 0.0469, 0.969], ["C", "4a", 0.111, 0.1415, 0.1423], ["C", "4a", 0.1541, 0.1282, 0.8072], ["C", "4a", 0.171, 0.1315, 0.9217], ["C", "4a", 0.2528, 0.2497, 0.4218], ["C", "4a", 0.252, 0.243, 0.529], ["C", "4a", 0.261, 0.2256, 0.9792], ["C", "4a", 0.3771, 0.154, 0.5708], ["C", "4a", 0.3804, 0.1674, 0.3974], ["C", "4a", 0.4563, 0.1071, 0.4895], ["H", "4a", 0.0588, 0.4595, 0.9963], ["H", "4a", 0.0413, 0.1555, 0.2066], ["H", "4a", 0.0254, 0.0951, 0.7706], ["H", "4a", 0.1789, 0.2155, 0.7769], ["H", "4a", 0.178, 0.3119, 0.3696], ["H", "4a", 0.1761, 0.2984, 0.5728], ["H", "4a", 0.2504, 0.1615, 0.1569], ["H", "4a", 0.2565, 0.068, 0.7881], ["H", "4a", 0.2968, 0.2997, 0.9343], ["H", "4a", 0.3468, 0.2117, 0.0512], ["H", "4a", 0.4102, 0.1298, 0.6504], ["H", "4a", 0.4189, 0.1542, 0.3231], ["H", "4a", 0.422, 0.4948, 0.5871], ["H", "4a", 0.4905, 0.5145, 0.4181], ["F", "4a", 0.0499, 0.4092, 0.6697], ["F", "4a", 0.0754, 0.4709, 0.3103], ["F", "4a", 0.2365, 0.4296, 0.1831], ["F", "4a", 0.3067, 0.408, 0.7858]], "relaxed_in": "r²SCAN+rVV10", "starting_structure": "a measured one from the Crystallography Open Database"}, "ground_state": {"method": "r²SCAN+rVV10", "program": "dft", "energy_above_hull_meV_per_atom": 113, "magnetic_order": "none"}, "notes_on_the_results": {"notes": ["By Löwdin's projections, B's p orbital along the axis of Vzz holds 0.52 electrons, and the two across it 0.52 each on average. These counts move charge from anions to cations, so they compare only between sites with like neighbours, and to about 0.03 electron. In our tests an imbalance of under 0.2 electron followed the gradient poorly.", "Where the asymmetry is near 1, Vzz's sign and axis say little.", "The remaining notes are on the crystal's structure and ground state.", "Its volume ends 8% smaller than in the measured structure from which it began. The calculation leaves out thermal and zero-point expansion."]}, "run_times": {"this_property": ["r²SCAN+rVV10 single point with electric field gradients (62 atoms, 75 k-points): 17 s on 16 vCPUs (AMD EPYC).", "r²SCAN+rVV10 single point (62 atoms, 75 k-points): 94 s on 16 vCPUs (Intel Xeon).", "Together these used 30 vCPU-minutes."]}}